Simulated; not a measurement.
{"formula": "BaMg2FeH8", "space_group": "P-3m1", "property": "lattice thermal conductivity", "of": {"temperature_K": 300}, "method": {"name": "the phonons' Boltzmann equation with three-phonon, four-phonon and isotope scattering, and wave-like tunnelling between branches, on forces from r²SCAN", "program": "The DFT code, and phono3py 4.13, with our own scripts for the force constants, the four-phonon rates and the isotopes' scattering", "known_error": "In our test of r²SCAN near 300 K on 44 crystals that are bonded in three dimensions, it lay typically 13% above single crystals' measured values and 50% above polycrystals', and one in ten was off by a factor of 2. None of those was a metal or a magnet, or held hydrogen. Our first tests had four-phonon rates from the quartic constants alone. With this record's method, on r²SCAN's or r²SCAN+rVV10's forces from the DFT code, 68 crystals' conductivities near 300 K lay a median of 12% above their measured values, and missed them by a factor of 1.3 on average. Most of those have no molecular ion."}, "notes": ["The crystal is taken as perfectly ordered, and any mixing of its elements on one kind of site, as in a solid solution, would usually lower the conductivity, and greatly if their masses differ widely.", "The conductivity is a mean over directions, for the perfect lattice as it is at 0 K, whether or not that survives to this temperature.", "The force constants were fitted to the forces in 90 randomly displaced supercells, with Born charges found by perturbation theory with r²SCAN.", "The strongest bonds set the cubic forces' share, which says little of a loosely held atom.", "The carriers' medians are weighted by the heat that each mode carries, and that of the free path needn't be the product of the other two. These medians follow whichever modes still carry the heat, so more scattering can raise them.", "Branches are counted from the lowest at each wavevector.", "The phonons' mesh has 847 wavevectors, and a listed mode's share of the heat is that of all its equivalent wavevectors together. The modes nearest Γ also stand for the longer waves that the mesh misses, so their shares, and those of the lowest frequencies, depend on the mesh.", "Tunnelling between branches is in the conductivity, and is left out of the shares of the heat and of the medians.", "Hydrogen's zero-point motion is large, and its effect on the force constants is left out. In our test, r²SCAN gave LiH 1.5 times its measured conductivity, and NaH 3 times a pressed pellet's.", "Wavevectors q are in the reciprocal axes of the conventional cell.", "The remaining notes are on the crystal's structure and ground state.", "The gap in r²SCAN is typically 20 to 30% too narrow, by our tests."], "structure": {"cell": {"a": 4.533, "c": 6.911}, "sites": [["Ba", "1a", 0, 0, 0], ["Mg", "2d", "1/3", "2/3", 0.389], ["Fe", "1b", 0, 0, 0.5], ["H", "2d", "1/3", "2/3", 0.1125], ["H", "6i", 0.1598, 0.8402, 0.6353]], "relaxed_in": "r²SCAN", "starting_structure": "a calculated one from the Materials Project"}, "values": {"conductivity_W_per_m_K": 5.4, "conductivity_by_axis_W_per_m_K": {"a": 6.0, "b": 6.0, "c": 4.2}, "isotopically_pure_conductivity_W_per_m_K": 5.5, "conductivity_in_100_nm_grains_W_per_m_K": 3.8, "conductivity_by_axis_within_one_100_nm_grain_W_per_m_K": {"a": 4.6, "b": 4.6, "c": 2.2}, "frequency_below_which_heat_is_carried_in_100_nm_grains_cm-1": {"50%": 84, "90%": 249}, "percent_of_heat_by_the_lowest_three_branches_in_100_nm_grains": 57, "lattice_thermal_diffusivity_mm2_per_s": 2.8, "isochoric_heat_capacity_MJ_per_m3_K": 1.93, "heat_carriers": {"median_free_path_nm": 25, "median_speed_km_per_s": 3.0, "median_lifetime_ps": 11, "percent_of_heat_capacity_that_carries_half_the_heat": 1.5}, "frequency_below_which_heat_is_carried_cm-1": {"50%": 69, "90%": 208}, "percent_of_heat_by_frequency_cm-1": {"0 to 50": 35, "50 to 100": 34, "100 to 150": 11, "150 to 200": 9, "200 to 250": 4, "250 to 300": 3, "over 300": 4}, "percent_of_heat_by_branch": {"1": 26, "2": 22, "3": 21, "4": 6, "5": 8, "6": 6, "7 to 36": 11}, "modes_that_carry_the_most_heat": [{"branch": 1, "at": "q = (1/11, 0, 0)", "equivalent_wavevectors": 6, "frequency_cm-1": 26, "speed_km_per_s": 3.2, "lifetime_ps": 68, "percent_of_heat": 6.2}, {"branch": 3, "at": "q = (0, 0, 1/7)", "equivalent_wavevectors": 2, "frequency_cm-1": 38, "speed_km_per_s": 5.4, "lifetime_ps": 52, "percent_of_heat": 4.1}, {"branch": 2, "at": "q = (1/11, 0, 0)", "equivalent_wavevectors": 6, "frequency_cm-1": 28, "speed_km_per_s": 3.5, "lifetime_ps": 34, "percent_of_heat": 3.5}, {"branch": 1, "at": "q = (0, 0, 1/7)", "equivalent_wavevectors": 2, "frequency_cm-1": 23, "speed_km_per_s": 3.2, "lifetime_ps": 94, "percent_of_heat": 2.7}, {"branch": 2, "at": "q = (0, 0, 1/7)", "equivalent_wavevectors": 2, "frequency_cm-1": 23, "speed_km_per_s": 3.2, "lifetime_ps": 94, "percent_of_heat": 2.7}, {"branch": 1, "at": "q = (0, 1/11, 1/7)", "equivalent_wavevectors": 6, "frequency_cm-1": 33, "speed_km_per_s": 3.0, "lifetime_ps": 38, "percent_of_heat": 2.4}, {"branch": 3, "at": "q = (0, 1/11, 1/7)", "equivalent_wavevectors": 6, "frequency_cm-1": 57, "speed_km_per_s": 4.7, "lifetime_ps": 14, "percent_of_heat": 2.3}, {"branch": 2, "at": "q = (1/11, 0, 1/7)", "equivalent_wavevectors": 6, "frequency_cm-1": 38, "speed_km_per_s": 3.4, "lifetime_ps": 26, "percent_of_heat": 2.2}], "heat_capacity_weighted_anharmonic_linewidth_percent_of_frequency": 3.3, "that_linewidth_without_four_phonon_scattering_percent": 2.1, "cubic_forces_at_classical_thermal_displacements_percent_of_harmonic": 19, "four_phonon_percent_of_heat_carrying_phonons_scattering": 13, "tunnelling_percent_of_conductivity": 5}, "ground_state": {"method": "r²SCAN", "program": "dft", "energy_above_hull_meV_per_atom": 0, "magnetic_order": "none"}, "notes_on_the_results": {"notes": ["The isotopes' scattering is by Tamura's formula, with each atom's density of modes from our own sum over 27,777 wavevectors, in place of phono3py's widths.", "The four-phonon rates are our own sum of the golden rule. Beside the quartic constants, their amplitude has the cubic ones in second order, which cancel much of the quartic term where stiff bonds swing. Here four-phonon scattering still gives much of the mean linewidth. Small errors in the fitted constants can spoil that cancellation, so the linewidth may be too high, and the conductivity too low.", "Resonances, which the three-phonon rates already count, are subtracted from the four-phonon ones, and a rate that then falls below zero is set to zero.", "The conductivity would be 19% higher without four-phonon scattering, and 2% lower in the relaxation-time approximation.", "Our own correction for the longest sound waves, which phono3py's mesh samples poorly, gives 13% of the conductivity.", "The grains' walls are taken to scatter every phonon. The conductivity in grains includes 0.25 W/(m K) of tunnelling, which was calculated again with the walls' scattering added to the modes' widths. The values by axis within one grain include tunnelling.", "Tunnelling isn't calculated again for the mean values without four-phonon scattering and with one isotope of each element, but is held at 0.25 W/(m K).", "By the fitted force constants, the lowest optical mode at Γ is 103 cm⁻¹, moving the atoms mostly perpendicular to c, with 45% of its kinetic energy on Ba, 30% on Fe and 23% on Mg; and the lowest mode of the waves that double the cell, at A, is 65 cm⁻¹, moving the atoms mostly perpendicular to c, with 99% of its kinetic energy on Ba. A mode can be low because its atoms are heavy, so these shares needn't show which atom is held most loosely.", "A separate calculation of its harmonic spectrum, by frozen waves, found no imaginary mode at its own wavevectors."]}, "run_times": {"this_property": ["Drawing of randomly displaced supercells: 1 s on 4 vCPUs (Intel Xeon).", "r²SCAN single point, 78 runs: from 5 s (60 atoms, 8 k-points) to 24 s (60 atoms, 40 k-points) on 16 vCPUs (AMD EPYC), summing to 11 min.", "r²SCAN single point, 16 runs (36 atoms): from 12 s (16 k-points) to 16 s (18 k-points) on 4 vCPUs (AMD EPYC), summing to 3.6 min.", "r²SCAN DFPT permittivity and Born charges with their ground state (12 atoms, 144 k-points, further k-points of its own for the field's response): 9 s on 16 vCPUs (AMD EPYC).", "phono3py and our own script, phonon Boltzmann transport with three-phonon scattering and randomly sampled four-phonon processes, after a fit of force constants to given forces (12 atoms, 847 three-phonon q-points): 19 min on 16 vCPUs (AMD EPYC).", "Together these used 8.3 vCPU-hours."]}}